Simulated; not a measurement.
{"material": "amorphous Si₄₁Ca₂₅B₁₉Al₁₅ oxide", "nominal_atomic_percent": {"Al": 5.81, "B": 7.36, "Ca": 9.69, "O": 61.24, "Si": 15.89}, "how_its_cells_were_made": "The learned potential PET-MAD-S 1.6 cooled 6 melts of about 101 atoms (starting temperature 3900 to 4400 K) at 110 to 120 K/ps, with its pressure corrected to DFT's, to 45% of their starting temperature, and then to 300 K in a few ps. VASP, in r²SCAN+rVV10 without spin, then relaxed each glass's atoms and volume at 0 K. Springs kept the hot anions from pairing. So fast a quench leaves more disorder than a real glass has, and the composition may really crystallise or unmix.", "cell": "Number 3 of 6. One cell's values scatter about the glass's.", "atoms_in_the_cell": {"Al": 7, "B": 7, "Ca": 9, "O": 62, "Si": 16}, "structure": {"method": "A learned potential's quench, last relaxed in r²SCAN+rVV10 by our DFT code.", "cubic_cell_side_angstrom": 11.122, "positions_angstrom": {"Al": [[7.09, 5.36, 8.26], [10.63, 11.02, 3.39], [5.59, 3.61, 4.59], [1.71, 10.91, 9.57], [2.57, 2.71, 9.33], [6.08, 9.88, 0.43], [9.61, 10.64, 8.89]], "B": [[4.51, 4.72, 9.18], [10.81, 7.56, 5.71], [5.14, 4.4, 1.67], [3.75, 5.72, 0.24], [6.88, 1.45, 0.3], [3.24, 0.87, 7.53], [9.89, 2.28, 9.6]], "Ca": [[2.76, 4.27, 3.23], [10.98, 7.56, 2.44], [10.82, 4.62, 4.33], [3.82, 8.16, 9.79], [1.17, 2.26, 1.06], [9.3, 6.98, 9.84], [8.4, 1.72, 6.67], [7.95, 6.75, 4.29], [1.76, 9.38, 6.77]], "O": [[1.15, 10.99, 4.0], [9.45, 5.88, 2.51], [3.99, 5.77, 10.05], [2.57, 2.03, 7.71], [7.8, 4.94, 9.89], [2.19, 8.77, 2.08], [5.12, 3.84, 2.89], [4.1, 3.96, 5.44], [8.5, 9.28, 9.26], [2.59, 0.2, 1.81], [0.2, 10.38, 8.89], [3.86, 4.65, 1.11], [6.74, 2.67, 10.81], [4.33, 0.76, 6.71], [9.56, 10.7, 0.13], [6.19, 4.88, 0.95], [8.17, 5.92, 6.71], [8.08, 8.96, 5.37], [1.97, 1.35, 10.27], [9.25, 1.31, 8.91], [5.81, 7.9, 5.13], [6.03, 10.57, 5.21], [1.71, 4.76, 5.1], [2.38, 5.15, 7.54], [3.72, 6.44, 5.82], [3.33, 8.97, 5.3], [4.12, 3.47, 9.45], [5.99, 1.96, 4.99], [10.48, 5.28, 11.11], [7.94, 1.3, 1.21], [7.27, 7.11, 8.8], [10.2, 2.08, 10.94], [5.35, 5.19, 8.26], [8.6, 3.89, 1.07], [1.7, 6.28, 2.65], [4.09, 7.22, 3.33], [6.4, 9.22, 7.44], [11.11, 3.91, 2.14], [7.53, 9.32, 1.24], [2.4, 9.76, 10.76], [10.65, 8.95, 5.91], [9.04, 10.66, 7.17], [5.93, 9.04, 9.98], [2.19, 7.73, 8.38], [2.83, 10.81, 8.17], [6.97, 4.67, 4.81], [6.06, 0.44, 0.05], [4.53, 9.51, 1.14], [3.83, 0.54, 4.14], [3.42, 6.95, 0.76], [0.23, 5.9, 8.86], [2.05, 2.24, 3.15], [10.23, 6.94, 4.69], [9.82, 8.06, 0.52], [10.29, 3.47, 9.06], [10.47, 1.1, 2.13], [9.27, 3.57, 5.56], [0.61, 6.99, 6.55], [9.92, 9.62, 2.54], [1.51, 3.91, 10.2], [7.38, 3.66, 7.37], [9.57, 0.04, 4.77]], "Si": [[7.04, 8.68, 8.85], [7.36, 4.11, 0.06], [8.01, 4.43, 6.09], [9.13, 9.38, 1.08], [9.92, 4.73, 1.48], [6.51, 9.19, 5.83], [4.99, 0.72, 5.25], [4.15, 7.7, 4.92], [2.41, 0.71, 3.39], [0.11, 4.58, 9.84], [9.48, 1.05, 0.87], [2.97, 9.9, 1.14], [3.0, 4.99, 6.01], [1.43, 6.44, 7.86], [9.34, 9.95, 5.78], [2.85, 7.29, 2.28]]}}, "density": {"method": "The volume that VASP's r²SCAN+rVV10 gave after the learned potential's quench.", "known_error": "It was 4% from the measured density (root mean square) in 45 oxide glasses and dense films.", "g_per_cm3": 2.49}, "thermal_conductivity": {"method": "Calculated by the harmonic theory of Allen and Feldman, in r²SCAN+rVV10 without spin, by our plane-wave PAW DFT code. That relaxed the cell's atoms again at its volume, to 0.003 eV/Å, and found its force constants by perturbation theory, at 500 eV and Γ. They were interpolated to 4×4×4 wavevectors, with the long-ranged forces of the Born charges. A mode's diffusivity sums its couplings to the others by the heat flux, and we gave that sum's delta function a Gaussian's standard deviation of 1.4 meV, which is four spacings of the lower half of the modes. The modes have Bose–Einstein statistics, and the structure is frozen at every temperature. Anharmonicity, the long free paths of sound waves, any electrons' heat and a film's interfaces are left out.", "known_error": "It usually reads low, and it failed its check on films. For about 55 bulk oxide glasses at room temperature, it gave a median 0.8 of the measured value, and 0.65 to 1.1 for eight in ten. About a quarter of those were measured as diffusivities, which we multiplied by our own heat capacities. For 19 oxide and nitride films the median was 0.8 too, but that range was 0.5 to 1.6, and it predicted the changes between one laboratory's films no better than assuming none. In–Zn and In–Ga–Zn oxides read 0.45 to 0.75, and no oxide of Hf or Zr could be checked. Other temperatures are nearly unchecked, and the cold values can be much lower still, as Si₃N₄'s was at 100 K.", "at_300_k_w_per_m_k": 0.823, "along_x_y_and_z_at_300_k_w_per_m_k": [0.809, 0.826, 0.834], "by_temperature_w_per_m_k": {"100 K": 0.434, "150 K": 0.589, "200 K": 0.694, "250 K": 0.768, "300 K": 0.823, "400 K": 0.896, "500 K": 0.941, "600 K": 0.969}}, "dielectric_response": {"method": "Perturbation theory in r²SCAN+rVV10 by our DFT code, on a shifted 2×2×2 mesh, with the ions' part from the harmonic modes at Γ. One soft mode can dominate that part in a cell.", "known_error": "These weren't themselves checked against measurements. In 356 oxide cells both constants were a median 2% above those of a method in VASP, whose static constant erred by about 25% against measured oxides. That one was 1.6 to 1.8 times too high for five of nine films with much La or Zr, and only 0.4 to 0.6 of the four highest measured constants, those of Nb₂O₅, SrTa₂O₆, LaLuO₃ and a bismuth borate.", "electronic_dielectric_constant": 2.43, "static_dielectric_constant": 6.41, "mean_born_charges_e": {"Al": 2.72, "B": 2.16, "Ca": 2.32, "O": -1.69, "Si": 3.11}}, "run_times": ["r²SCAN+rVV10 relaxation, perturbation theory with a field and Allen–Feldman sums in our DFT code (101 atoms): 470 s on 16 vCPUs (AMD EPYC)."]}